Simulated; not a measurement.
{"step": "Si–H + H′₂ → Si–H′ + HH′", "site": "a dangling bond on Si, backed by two Si and one Ge (a centre of the Pb family)", "place": "0.9 Å into the Si₀.₅Ge₀.₅ from interface 1, strained Si₀.₅Ge₀.₅(001) under SiO₂", "stack": "SiO₂ on strained Si₀.₅Ge₀.₅(001)", "series": ["a molecule that takes the H off one passivated site (at H106, a dangling bond on Si, backed by two Si and one Ge (a centre of the Pb family)) in a stack of SiO₂ on strained Si₀.₅Ge₀.₅(001), by the molecule", "the step X–H + H′₂ → X–H′ + HH′ (X is the site's own atom), at the dangling bonds in a stack of SiO₂ on strained Si₀.₅Ge₀.₅(001)", "X–H + H′₂ → X–H′ + HH′ (X is the site's own atom), at the dangling bond that H106 leaves in a stack of SiO₂ on Si(001) (model 3), and in stacks of the same bonding, by the channel's share of Ge"], "model": "The clean cell has 208 atoms and is 10.9 × 10.9 Å in the plane. It repeats 18 Å of Si₀.₅Ge₀.₅ and 12 Å of amorphous SiO₂, with no vacuum. In the plane the Si₀.₅Ge₀.₅ has r²SCAN's lattice constant of Si (a = 5.444 Å). The alloy is ordered, but its atoms that bond to the film's anions are all Si, and so are those that bear H. Its band edges are those of a 16-atom cell, which in r²SCAN lay within 0.06 eV (about 10% of the gap) of the mean of six random 64-atom ones. The film is one small, fully bonded network of about 2.2 g/cm³, which stands in for the glass. The channel's atoms with one, two and three bonds to O number 2, 5 and 2 at interface 1, and 2, 5 and 0 at interface 2. The cell has the bonds of a model of SiO₂ on Si(001). That is one of 48 networks that were annealed by switching bonds under a model of springs, with six H atoms on chosen sorts of site. The learned potential PET-MAD relaxed the lowest, and r²SCAN chose among eight for a low energy, a clean gap, a small field in the channel and a usual density. The cell was aged until 47 anneals and pushes with PET-MAD proposed nothing that r²SCAN put 0.01 eV lower. r²SCAN then relaxed its atoms and its period. A real interface has many local structures, and this is only one. The disorder of so small a cell leaves a built-in field of about 0.5 V/nm in the film, in HSE06, which shifts its levels with depth.", "method": "Plane-wave PAW DFT in our DFT code, with waves that fade out about a cutoff of 510 eV and end at 561, the one k-point (¼, ¼, ¼) and 0.01 eV of Gaussian smearing. A model of springs sketched routes for this step, with its possible partners and the sides from which they meet. A learned potential followed those, and proposed 2 routes. The meta-GGA r²SCAN took a single point at each one's top, and relaxed the ends of each, with all atoms free in a fixed lattice. It ran a climbing-image nudged elastic band of five inner images on 1 of them. The screened hybrid HSE06 then relaxed that route's ends and band again. The values in the double range-separated hybrid HISS are single points on HSE06's structures. The values in r²SCAN+rVV10 and the GGA RPBE are single points on r²SCAN's structures. The periodic images of each stage's fitted dipole are removed by this study's own model of layered dielectrics. Every functional's start, top and end were solved with a search for lower electronic states. This is one step at one site of one model, and another mechanism can be lower. The energies have no vibrations, tunnelling or temperature.", "known_errors": "Against 10 measured activation energies of H₂'s reaction with dangling bonds and of the H's loss, with zero-point terms, HSE06 was 0.35 eV off on average (16% of their size). That missed our marks, but beat predicting no change between like cases. The others' mean misses were: HISS 0.36 eV (17%), r²SCAN 0.39 eV (18%). At the Si and Ge of a channel, its barriers counted from H₂ in the gas were on average 0.33 eV too low (21%), and its energies to free an H atom 0.48 eV too high (18%). Some of the measured barriers count from H₂ dissolved in the oxide, which could move that first error by 0.1 eV (6%) either way. Those are all in Si, SiGe, SiC or SiO₂, and no other material's, passivant's or step's energy was checked. In 162 cases drawn at random, a wider search from another seed found a top over 0.1 eV lower in r²SCAN for 11, by up to 1.05 eV (65% of its barrier). In 124 cases, VASP's r²SCAN barrier on the same structures differed by 0.01 eV on average (0.9%).", "notes": ["In r²SCAN another route's end, with the products placed otherwise, lies 0.09 eV under this one's, so the barrier from there is that much higher."], "conventions": "The reaction energy is the end's less the start's. Each is this route's own local minimum, with the reactants or the products side by side, and their lowest form can lie well under it. Atoms keep their numbers in the clean stack, but for added ones and the site's own H, which follow those, and z runs across the layers. Each near atom is given in one periodic image, so a bond may cross the cell's edge. An IAO charge is an atom's charge in our DFT code's intrinsic atomic orbitals.", "bonds_in_HSE06": {"broken": ["Si100–H209", "H210–H211"], "formed": ["Si100–H210", "H209–H211"]}, "barrier_eV": {"HSE06": 2.5, "HISS": 2.69, "r²SCAN": 2.48, "r²SCAN+rVV10": 2.47, "RPBE": 2.39}, "reverse_barrier_eV": {"HSE06": 2.4, "HISS": 2.6, "r²SCAN": 2.39, "r²SCAN+rVV10": 2.38, "RPBE": 2.26}, "reaction_energy_eV": {"HSE06": 0.1, "HISS": 0.1, "r²SCAN": 0.09, "r²SCAN+rVV10": 0.09, "RPBE": 0.13}, "eV over the neutral passivated site alone and H₂ in the gas": {"start": {"HSE06": 0.14, "HISS": 0.11, "r²SCAN": 0.07, "r²SCAN+rVV10": -0.02, "RPBE": 0.35}, "top": {"HSE06": 2.64, "HISS": 2.8, "r²SCAN": 2.55, "r²SCAN+rVV10": 2.45, "RPBE": 2.74}, "end": {"HSE06": 0.24, "HISS": 0.2, "r²SCAN": 0.16, "r²SCAN+rVV10": 0.06, "RPBE": 0.48}}, "agreement_of_the_functionals": {"spread_of_the_barrier": "0.30 eV, or 12% of HSE06's barrier", "all_give_the_reaction_energy_one_sign": true}, "paths": {"HSE06": {"distance_along_it_angstrom": [0.0, 1.31, 2.5, 3.69, 5.06, 6.9, 7.99], "uncorrected_energy_eV": [0.0, 0.1, 0.4, 2.5, 0.69, 0.11, 0.1], "lengths_angstrom": {"Si100–H209": [1.48, 1.48, 1.48, 1.7, 2.75, 3.42, 3.02], "Si100–H210": [3.11, 2.94, 2.64, 1.69, 1.49, 1.48, 1.48], "H209–H211": [2.5, 2.18, 1.84, 1.0, 0.74, 0.74, 0.74], "H210–H211": [0.74, 0.74, 0.74, 1.13, 1.79, 2.28, 2.43]}}, "r²SCAN": {"distance_along_it_angstrom": [0.0, 1.36, 2.6, 3.86, 5.22, 6.5, 7.44], "uncorrected_energy_eV": [0.0, 0.11, 0.37, 2.48, 0.69, 0.19, 0.09], "lengths_angstrom": {"Si100–H209": [1.49, 1.48, 1.49, 1.7, 2.8, 3.23, 3.03], "Si100–H210": [3.14, 2.87, 2.72, 1.7, 1.5, 1.48, 1.49], "H209–H211": [2.52, 2.31, 1.86, 1.01, 0.74, 0.74, 0.74], "H210–H211": [0.74, 0.74, 0.74, 1.12, 1.77, 1.99, 2.45]}}}, "hydrogen's_vibrations_in_r²SCAN": {"moving_atoms_with_all_others_held": ["H209", "H210", "H211"], "harmonic_modes_per_cm": {"start": [195, 301, 330, 410, 453, 605, 647, 2166, 4415], "top": ["1609i", 302, 444, 544, 1130, 1148, 1523, 1893, 1980], "end": [238, 327, 368, 421, 453, 580, 670, 2169, 4422]}, "zero_point_energy_to_add_eV": {"barrier": {"H": -0.035, "D": -0.025}, "reverse_barrier": {"H": -0.042, "D": -0.03}, "reaction_energy": {"H": 0.008, "D": 0.006}}}, "rates": {"about": "Estimates as (kT/h) exp(−barrier/kT), with any zero-point term above, and with no entropy or tunnelling. They are for atoms that already lie as at that end, so the supply of a reactant isn't in them. A barrier under 0.15 eV has none, nor has a path with no top between its ends, or an end that is held or that lies over a dip. The isotope ratio is from the harmonic partition functions of the modes above. An error of 0.1 eV is a factor of 18 at 125 °C, and of 6 at 400 °C.", "forward at 125 °C": {"log10_per_second": {"HSE06": -18.3, "HISS": -20.7, "r²SCAN": -18.0, "r²SCAN+rVV10": -17.9, "RPBE": -16.9}, "spread_in_decades": 3.8, "rate_over_that_with_D_for_every_moving_H": 2.5}, "forward at 400 °C": {"log10_per_second": {"HSE06": -5.3, "HISS": -6.7, "r²SCAN": -5.2, "r²SCAN+rVV10": -5.1, "RPBE": -4.5}, "spread_in_decades": 2.2, "rate_over_that_with_D_for_every_moving_H": 2.2}, "reverse at 125 °C": {"log10_per_second": {"HSE06": -16.9, "HISS": -19.5, "r²SCAN": -16.8, "r²SCAN+rVV10": -16.7, "RPBE": -15.2}, "spread_in_decades": 4.3, "rate_over_that_with_D_for_every_moving_H": 2.5}, "reverse at 400 °C": {"log10_per_second": {"HSE06": -4.5, "HISS": -6.0, "r²SCAN": -4.4, "r²SCAN+rVV10": -4.4, "RPBE": -3.5}, "spread_in_decades": 2.5, "rate_over_that_with_D_for_every_moving_H": 2.2}}, "electrons_in_HSE06": {"gap of Si₀.₅Ge₀.₅, eV": 0.74, "start": {"iao_charges": {"H209": -0.07, "H210": -0.01, "H211": 0.02, "Si100": 0.06}}, "top": {"iao_charges": {"H209": -0.09, "H210": -0.18, "H211": 0.18, "Si100": 0.27}}, "end": {"iao_charges": {"H209": -0.02, "H210": -0.06, "H211": 0.02, "Si100": 0.06}}}, "ends_in_HSE06": {"start": [{"atom": "H209", "bonds_angstrom": {"Si100": 1.484}}, {"atom": "H210", "bonds_angstrom": {"H211": 0.744}}, {"atom": "H211", "bonds_angstrom": {"H210": 0.744}}, {"atom": "Si100", "bonds_angstrom": {"H209": 1.484, "Si105": 2.307, "Si92": 2.318, "Ge93": 2.387}, "bond_angles_degrees": [100.4, 105.4, 110.4, 111.9, 113.0, 115.1]}], "end": [{"atom": "H209", "bonds_angstrom": {"H211": 0.742}}, {"atom": "H210", "bonds_angstrom": {"Si100": 1.483}}, {"atom": "H211", "bonds_angstrom": {"H209": 0.742}}, {"atom": "Si100", "bonds_angstrom": {"H210": 1.483, "Si105": 2.303, "Si92": 2.308, "Ge93": 2.403}, "bond_angles_degrees": [99.4, 107.7, 109.2, 111.0, 112.8, 116.5]}]}, "near_atoms_in_HSE06_angstrom": {"start": {"H211": [-0.15, -0.7, 1.93], "H209": [0.25, 0.08, -0.42], "H210": [-0.21, -1.41, 1.71], "Si100": [1.16, -0.91, -1.04], "O107": [-1.78, 1.25, -1.78], "O197": [-2.53, 1.62, 0.69], "O108": [-0.56, 3.03, -0.67], "Si105": [2.5, -1.95, 0.53], "Si97": [-2.06, 2.38, -0.66], "Si92": [-0.04, -2.35, -2.41], "O174": [3.08, -0.65, 1.37], "Ge93": [2.79, 0.36, -2.22], "O192": [-2.18, 0.31, 2.9], "O172": [1.78, 1.16, 2.93], "O190": [-1.74, -3.31, 0.33], "O200": [1.96, -2.99, 1.69], "Si90": [0.17, 3.36, -2.16], "Si135": [2.79, -0.1, 2.86], "Si131": [-3.1, -2.84, 1.06], "O204": [-2.7, -2.34, 2.54], "O206": [2.13, -1.32, 3.71], "Si134": [-2.83, -1.05, 3.5], "O157": [0.41, 3.35, 3.15], "O171": [3.96, 2.39, 0.32], "Si117": [1.76, -2.84, 3.29], "Si127": [1.86, 2.72, 3.36], "Si101": [4.47, 1.54, -0.98], "O203": [2.17, 4.34, 0.25], "O183": [0.24, -3.24, 3.64], "Si123": [3.47, 3.77, 1.0], "O188": [2.99, 3.46, 2.49], "Si98": [1.38, 4.97, -1.03]}, "top, those over 0.1 Å from the start": {"H211": [0.0, 0.0, 0.0], "H209": [0.71, 0.64, -0.32], "H210": [-0.41, -1.05, 0.05], "Si100": [0.99, -0.94, -0.88], "Ge93": [2.76, 0.28, -2.16]}, "end, those over 0.1 Å from the start": {"H211": [1.0, 2.03, 0.46], "H209": [1.55, 1.54, 0.58], "H210": [0.11, -0.07, -0.39], "O172": [1.82, 1.13, 3.06]}}, "run_times": ["r²SCAN relaxation in our DFT code (208 atoms): 57 s on 16 vCPUs (AMD EPYC).", "r²SCAN single point with a search for lower states in our DFT code, 4 runs (208 to 210 atoms): 113 to 414 s each on 16 vCPUs (AMD EPYC, Intel Xeon, Intel Xeon 6975P-C).", "sketches of the reaction's routes from a model of springs: 3 s on 2 vCPUs (AMD EPYC).", "searches for saddles and their ends with a learned potential, and not DFT (210 atoms): 26 s on one shared H100.", "r²SCAN single point in our DFT code, 2 runs (210 atoms): 53 to 61 s each on 16 vCPUs (AMD EPYC, AMD EPYC 9755).", "r²SCAN relaxation of a reaction's end in our DFT code, 4 runs (210 atoms): 66 to 271 s each on 16 vCPUs (AMD EPYC, Intel Xeon, Intel Xeon 6975P-C).", "r²SCAN elastic band in our DFT code (210 atoms): 645 s on 16 vCPUs (AMD EPYC).", "HSE06 relaxation in our DFT code (208 atoms): 292 s on 16 vCPUs (AMD EPYC).", "HSE06 single point with a search for lower states in our DFT code (208 atoms): 31 s on one H200.", "HSE06 relaxation of a reaction's end in our DFT code, 2 runs (210 atoms): 241 to 634 s each on 16 vCPUs (AMD EPYC, Intel Xeon).", "HSE06 elastic band in our DFT code (210 atoms): 4,817 s on 32 vCPUs (Intel Xeon).", "HSE06 single point with a search for lower states in our DFT code, 3 runs (210 atoms): 953 to 1,860 s each on 32 vCPUs (Intel Xeon).", "HISS single point with a search for lower states in our DFT code, 3 runs (210 atoms): 520 to 1,295 s each on 32 vCPUs (AMD EPYC, Intel Xeon).", "HISS single point with a search for lower states in our DFT code (208 atoms): 64 s on one H100.", "RPBE single point with a search for lower states in our DFT code, 4 runs (208 to 210 atoms): 71 to 86 s each on 16 vCPUs (AMD EPYC).", "r²SCAN+rVV10 single point with a search for lower states in our DFT code, 4 runs (208 to 210 atoms): 95 to 155 s each on 16 vCPUs (AMD EPYC, Intel Xeon 6975P-C).", "r²SCAN displacements of hydrogen in our DFT code, 3 runs (210 atoms): 355 to 591 s each on 16 vCPUs (AMD EPYC, Intel Xeon 6975P-C)."]}